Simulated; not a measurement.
{"formula": "Li2Nd2Si3", "space_group": "Cmcm", "property": "relaxed structure and formation energy", "method": {"name": "r²SCAN", "program": "our DFT code", "known_error": "On compounds of trivalent lanthanides with 4f in the core in our tests, it missed measured volumes by 1.5% and five formation enthalpies by 0.1 eV per atom on average. Its competing phases and elements may have used one too. Put on one zero, their energies agreed within 0.13 meV per atom in nine of ten, but about one magnetic run in fifty ended in another state."}, "notes": ["A learned potential took the relaxation's first steps, and DFT finished it. No distortion of lower symmetry was looked for, except any that an order of spins or orbitals brings, so the crystal may be unstable against one.", "The hull is built from a list of measured and predicted phases of these elements, in the same method. Most of those were relaxed by a learned potential and then loosely by DFT, which in a few left the potential's cell as it was.", "The states at the Fermi level are averaged over about 0.1 eV.", "A label such as Nd1 counts that element's sites, in the structure's order.", "The formation energy is relative to bcc Li, double hcp Nd and diamond Si.", "Our list of phases has no other structure of this formula, so none was compared.", "Nd is calculated as trivalent, with its 4f electrons held in the core, so their moment and levels are left out. Its PAW file is pslibrary's, regenerated with an added f projector that was set by agreement with VASP.", "Holding 4f in the core leaves false steps in formation energy from one lanthanide to the next. The energy above the hull mostly cancels these steps. A frozen 4f shell overstates the lanthanides' contraction. In our r²SCAN tests against measured cells, insulators' volumes were typically 2% too large with Pr or Nd and 1 to 2% too small with Dy to Tm, against 0.5% too large with Y, La or Lu."], "structure": {"cell": {"a": 4.412, "b": 18.525, "c": 6.825}, "sites": [["Li", "8f", 0, 0.1887, 0.0605], ["Nd", "4c", 0, 0.3416, 0.25], ["Nd", "4c", 0, 0.5525, 0.25], ["Si", "4c", 0, 0.7197, 0.25], ["Si", "8f", 0, 0.0574, 0.5759]], "relaxed_in": "r²SCAN", "before_relaxation": {"source": "a calculated one from the Materials Project", "space_group": "Cmcm", "cell": {"a": 4.417, "b": 18.505, "c": 6.812}, "sites": [["Li", "8f", 0, 0.1888, 0.0596], ["Nd", "4c", 0, 0.3415, 0.25], ["Nd", "4c", 0, 0.5523, 0.25], ["Si", "4c", 0, 0.7197, 0.25], ["Si", "8f", 0, 0.0575, 0.5758]]}}, "values": {"formation_energy_eV_per_atom": -0.674, "energy_above_hull_meV_per_atom": 0, "band_gap_eV": 0.0, "states_at_fermi_level_per_eV_per_atom": 0.14, "unenhanced_sommerfeld_coefficient_mJ_per_K2_per_mol_of_atoms": 0.33, "density_g_per_cm3": 4.6, "volume_Å3_per_atom": 19.92, "magnetic_order_without_4f_moments": "none", "dimensions_of_bonding": 3, "is_polar": false, "nearest_neighbours_Å": {"Si–Si": 2.37, "Li–Li": 2.59, "Li–Si": 2.6, "Nd–Si": 3.1, "Li–Nd": 3.11}, "neighbours": {"Li": "1 Li at 2.59 Å, 4 Si (1 at 2.60, 2 at 2.62 and 1 at 2.71 Å) and 5 Nd (3 at 3.11 and 2 at 3.59 Å) [2 more Li at 3.27 Å]", "Nd1": "6 Li at 3.11 Å, 8 Si (4 at 3.13, 2 at 3.16 and 2 at 3.60 Å) and 3 Nd (1 at 3.91 and 2 at 3.94 Å)", "Nd2": "9 Si (1 at 3.10, 4 at 3.13 and 4 at 3.23 Å), 4 Li at 3.59 Å and 5 Nd (1 at 3.91, 2 at 3.93 and 2 at 3.94 Å)", "Si1": "6 Li (4 at 2.62 and 2 at 2.71 Å) and 5 Nd (1 at 3.10, 2 at 3.16 and 2 at 3.60 Å)", "Si2": "2 Si at 2.37 and 2.38 Å, 1 Li at 2.60 Å and 6 Nd (4 at 3.13 and 2 at 3.23 Å)"}, "lowest_mixture_of_other_formulas": [{"formula": "Li8Nd7Si10", "space_group": "Cmmm", "share_of_atoms": 0.714, "formation_energy_eV_per_atom": -0.645, "structure_is_by_analogy": true}, {"formula": "LiNd2Si3", "space_group": "Fmmm", "share_of_atoms": 0.171, "formation_energy_eV_per_atom": -0.727, "structure_is_from": "Alexandria"}, {"formula": "LiNdSi2", "space_group": "Pnma", "share_of_atoms": 0.114, "formation_energy_eV_per_atom": -0.648, "structure_is_by_analogy": true}], "energy_above_that_mixture_meV_per_atom": -15}, "notes_on_the_results": {"notes": ["The relaxed crystal is itself among the listed phases, one from the Materials Project, and the Materials Project or the COD lists a sample in its space group.", "No moments survive from a start with parallel spins.", "It has no gap, as the valence and conduction bands overlap, by at least 0.44 eV."]}, "run_times": {"relaxation_and_ground_state": ["The learned potential PET-OMat, first guess at the structure, which DFT may not use (14 atoms): 11 s on 4 vCPUs (AMD EPYC).", "Our DFT code, r²SCAN single point, 2 runs (14 atoms): 8 s (135 k-points, light settings) and 18 s (36 k-points, spin-polarised) on 4 vCPUs (AMD EPYC).", "Our DFT code, r²SCAN single point, 2 runs (14 atoms): 11 s (135 k-points, spin-polarised, light settings) and 13 s (360 k-points) on 16 vCPUs (AMD EPYC).", "Our DFT code, r²SCAN relaxation, 2 runs (14 atoms): 9 s (80 k-points, 6 steps) and 11 s (162 k-points, 4 steps) on 16 vCPUs (AMD EPYC).", "Our DFT code, r²SCAN single point with band energies, 3 runs (14 atoms, 162 k-points): from 7 s (bands at 23 k-points) to 16 s (bands at 494 k-points) on 16 vCPUs (AMD EPYC), summing to 33 s.", "Our DFT code, r²SCAN single point with band energies (14 atoms, 162 k-points, bands at 16 k-points): 14 s on 4 vCPUs (AMD EPYC).", "Together these used 24 vCPU-minutes."]}}